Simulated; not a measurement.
{"formula": "BiSb3Te6", "space_group": "R-3m", "property": "Raman spectrum", "method": {"name": "harmonic modes at Γ, from force constants by displacements in r²SCAN+rVV10, and Born charges and Raman tensors by perturbation theory in r²SCAN, with Placzek's formula for a powder's areas at 532 nm and 300 K, off resonance", "program": "The DFT code, with our own scripts for the modes, their symmetries and their areas", "known_error": "In our tests on 40 insulators, half of 110 measured Raman lines were met within 1.4%, and nine in ten within 7%."}, "notes": ["Strongest means of largest area. Widths aren't calculated, and a narrow line may stand taller.", "Only a few kinds of bond are examined in naming a mode's motion, so it may also stretch others.", "The vibrations are calculated without spin–orbit coupling, which can shift them with such heavy atoms.", "The remaining notes are on the crystal's structure and ground state.", "The ground state's band edges weren't searched for again with spin–orbit coupling, so its gap with that may be too wide. The ground state's two gaps alone don't show whether spin–orbit coupling has inverted the bands.", "Without spin–orbit coupling, the gap in r²SCAN+rVV10 of a compound of Pb, Bi or Po can be far wider than the real one, as it is in PbTe and Bi₂Te₃.", "With spin–orbit coupling a gap in r²SCAN+rVV10 is usually too narrow, unless the bands are inverted, so it needn't be nearer the real one than the gap without."], "caution": "Some of these results are doubtful; see the notes after them.", "values": {"lines_allowed_by_symmetry": 14, "strongest_line_cm-1": null, "strongest_line_percent_of_area": null, "strongest_line_efficiency_1e-9_per_cm_per_sr": null, "total_efficiency_1e-9_per_cm_per_sr": null, "lines": [{"frequency_cm-1": 44, "symmetry": "Eg", "area_percent_of_strongest": null, "kinetic_energy_and_motion": "Te 35%, Sb 32%, Bi 32%"}, {"frequency_cm-1": 55, "symmetry": "A1g", "area_percent_of_strongest": null, "kinetic_energy_and_motion": "Bi 67%, Te 25%"}, {"frequency_cm-1": 57, "symmetry": "Eg", "area_percent_of_strongest": null, "kinetic_energy_and_motion": "Te 45%, Sb 36%, Bi 19%"}, {"frequency_cm-1": 59, "symmetry": "Eg", "area_percent_of_strongest": null, "kinetic_energy_and_motion": "Sb 54%, Te 44%"}, {"frequency_cm-1": 67, "symmetry": "A1g", "area_percent_of_strongest": null, "kinetic_energy_and_motion": "Te 62%, Sb 33%"}, {"frequency_cm-1": 79, "symmetry": "Eg", "area_percent_of_strongest": null, "kinetic_energy_and_motion": "Te 65%, Sb 24%"}, {"frequency_cm-1": 79, "symmetry": "A1g", "area_percent_of_strongest": null, "kinetic_energy_and_motion": "Te 74%, Sb 21%"}, {"frequency_cm-1": 96, "symmetry": "Eg", "area_percent_of_strongest": null, "kinetic_energy_and_motion": "Te 55%, Sb 33%"}, {"frequency_cm-1": 106, "symmetry": "Eg", "area_percent_of_strongest": null, "kinetic_energy_and_motion": "Te 66%, Sb 30%; stretches Sb–Te"}, {"frequency_cm-1": 110, "symmetry": "A1g", "area_percent_of_strongest": null, "kinetic_energy_and_motion": "Te 77%; stretches Bi–Te"}, {"frequency_cm-1": 113, "symmetry": "Eg", "area_percent_of_strongest": null, "kinetic_energy_and_motion": "Te 62%, Sb 30%; stretches Sb–Te"}, {"frequency_cm-1": 149, "symmetry": "Eg", "area_percent_of_strongest": null, "kinetic_energy_and_motion": "Sb 61%, Te 28%; stretches Sb–Te"}, {"frequency_cm-1": 152, "symmetry": "A1g", "area_percent_of_strongest": null, "kinetic_energy_and_motion": "Sb 68%, Te 24%; stretches Sb–Te"}, {"frequency_cm-1": 167, "symmetry": "A1g", "area_percent_of_strongest": null, "kinetic_energy_and_motion": "Sb 57%, Te 38%; stretches Sb–Te"}], "optical_modes_by_where_symmetry_allows_them": {"Raman": "6A1g + 8Eg", "infrared": "8A2u + 11Eu", "neither Raman nor infrared": "3A1u + 2A2g"}, "mean_electronic_permittivity": 33.24}, "structure": {"cell": {"a": 8.628, "c": 31.106}, "sites": [["Bi", "6c", 0, 0, 0.3984], ["Sb", "18h", 0.1659, 0.8341, 0.9363], ["Te", "3a", 0, 0, 0], ["Te", "6c", 0, 0, 0.2162], ["Te", "9e", 0.5, 0, 0], ["Te", "18h", 0.1621, 0.8379, 0.1192]], "relaxed_in": "r²SCAN+rVV10", "starting_structure": "an ordered model of a disordered alloy, made by putting other elements into a structure from the Materials Project or the Crystallography Open Database and relaxing it with the learned potential PET-OMat"}, "ground_state": {"method": "r²SCAN+rVV10", "program": "dft", "energy_above_hull_meV_per_atom": 0, "magnetic_order": "none"}, "notes_on_the_results": {"notes": ["In r²SCAN+rVV10 the least direct gap is only 0.37 eV, under our limit of 0.7 eV, below which a response of third order depends strongly on the gap, and may not be converged. So the lines' areas are unsettled, and nothing that rests on them counts as a value.", "Its lines under 50 cm⁻¹ aren't counted among the strongest, in the shares or in the efficiencies. They lie close to the laser's own line, and their areas go nearly as the inverse square of an unsure frequency. As calculated, and in percent of the strongest line above 50 cm⁻¹, the area is 3 at 44 cm⁻¹.", "By the unsettled areas, the line of largest area above 50 cm⁻¹, at 113 cm⁻¹ and of symmetry Eg, has an efficiency of 2455637 × 10⁻⁹ per cm and steradian, and 63% of the area of all the lines above 50 cm⁻¹. Together, they have 3867615 × 10⁻⁹ per cm and steradian.", "With a least direct gap of only 0.37 eV in r²SCAN+rVV10, the Raman strengths are rough, and in our test a gap of 1.2 eV gave ZnO the wrong strongest line. They grow fast as a gap narrows, so any error in the gap shows in them, and a laser of 2.33 eV that is near the real gap, or above it, gives other strengths, by resonance.", "A separate calculation of its harmonic spectrum, by frozen waves, found no imaginary mode at its own wavevectors."]}, "run_times": {"this_property": ["r²SCAN+rVV10 finite-difference Γ-point phonons with their ground state (20 atoms, 108 k-points): 9.0 min on 16 vCPUs (AMD EPYC).", "r²SCAN DFPT permittivity and Born charges with their ground state (20 atoms, 108 k-points, further k-points of its own for the field's response): 7.5 min on 16 vCPUs (AMD EPYC).", "r²SCAN DFPT Raman tensors and χ⁽²⁾ with their ground state (20 atoms, 3×3×3 k-mesh, 7×7×7 k-mesh for the density and further k-points of its own for the field's response): 2.8 h on 16 vCPUs (AMD EPYC).", "Together these used 49 vCPU-hours."]}}